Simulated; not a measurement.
{"material": "amorphous Al₀.₆Zr₀.₄O₁.₄₆N₀.₁₆ on GaN", "family": "amorphous insulators on GaN and silicon carbide", "design": {"channel": "GaN", "host": "Al", "guest": "Zr", "share": 0.4, "nitrogen": 0.1}, "what": "band alignment of amorphous Al₀.₆Zr₀.₄O₁.₄₆N₀.₁₆ on GaN(0001)", "method": "The line-up is the mean of 10 stacks in r²SCAN, and the insulator's edges are the median of 6 vibrating cells in dielectric-dependent PBE0. All were quenched with the learned potential PET-MAD. The channel's edges are HSE06's, with spin–orbit coupling. The code is our DFT code, but for the channel's lattice and spin–orbit shift and the permittivity, which are VASP's. The interfaces are abrupt, with no interlayer. A stack has a gap if r²SCAN gives it over 0.3 eV at its one k-point. The others are averaged in, and the barriers are unsound if they are the majority. The optical permittivity is from r²SCAN in VASP.", "check_against_measurements": {"summary": "Barriers for holes were compared with 18 photoemission values from three groups, mostly of simple oxides on GaN. A change of insulator within one group's values was 0.63 eV off, against 1.03 eV for predicting no change, but among the metal oxides alone it was hardly better than predicting no change. Barriers for electrons failed the same check (1.6 eV off, no better than no change), and oxynitrides, the interface's own dipole and the other properties are unchecked.", "properties": {"barrier for holes": {"bar": "missed, with an error in a change of 0.63 eV, where 0.5 was allowed and predicting no change gives 1.03", "least_change_taken_as_resolved": "0.65 eV"}}, "failed": {"barrier for electrons": "an error in a change of 1.63 eV, against a bar of 0.50 and 1.60 for predicting no change"}}, "known_limit": "Against 12 measured cases on GaN and SiC, ten of this method's conduction edges were within about 0.8 eV, as often high as low. MgO's was about 3 eV too low, and that of an oxide of Al and Ti 1.5 eV too high. So a change in the barrier for electrons between insulators was no better than predicting none.", "caveats": ["By our own rule, a cell is partly crystallised if its cations' strongest Bragg peak is over half a perfect crystal's. Glassy ones have 0.15 to 0.4 of it, and some lie between.", "The hybrid's gaps of these glasses can miss those of real films by about 2 eV either way. Silica's is 9.9 eV against a measured 8.9 (Afanas'ev and Stesmans, 2000), and MgO's barriers on GaN are 2.3 eV for holes and 0.1 for electrons, against a measured 1.2 and 2.8 (Supardan and colleagues, 2019)."], "against_photoemission": "This very pair wasn't compared. In the check's Al₂O₃ on GaN, the insulator's conduction edge over the channel's valence edge is 0.13 eV above the median of 3 series of measurements (whose values span 0.8 eV), and the barrier for holes is within 0.1 eV of the median of 2 series of measurements (whose values span 0.8 eV). In the check's Al₀.₆₄Ti₀.₃₆O₁.₆₈ on GaN, the insulator's conduction edge over the channel's valence edge is 1.55 eV above one group's measured value, and the barrier for holes is 0.66 eV above one group's measured value. Nitrogen moves the valence edge, and this design may miss by another amount.", "percent_of_stacks_with_a_gap": 100.0, "channel_gap_ev": 3.154, "values": {"electron_barrier_ev": 1.922, "hole_barrier_ev": 0.678, "insulator_gap_ev": 5.754, "density_g_cm3": 4.093, "optical_permittivity": 3.715}, "standard_errors_of_sampling": {"electron_barrier_ev": 0.092, "hole_barrier_ev": 0.125, "insulator_gap_ev": 0.128, "density_g_cm3": 0.036, "optical_permittivity": 0.034}, "partly_crystallised_but_counted_with_the_rest": {"stacks": "0 of 10", "cells_of_the_glass": "0 of 6"}, "definitions": "The barrier for holes is the channel's valence edge less the insulator's, and that for electrons is the insulator's conduction edge less the channel's. By our own rule, the glass's valence edge passes over one filled level for every 20 anions, which in oxides usually puts it 0.2 to 0.7 eV under the highest, and with nitrogen can put it further. Its conduction edge passes over up to as many empty levels that are spread over fewer than ten atoms.", "run_times": ["r²SCAN and HSE06 on the channel's crystal in our DFT code (4 atoms): 11 s on 16 vCPUs (Intel Xeon).", "melt, quench and vibrations of the glass with PET-MAD, 6 runs (118 atoms): 1,166 to 4,016 s each on 4 vCPUs (AMD EPYC, Intel Xeon).", "r²SCAN relaxation of the glass in our DFT code, 6 runs (118 atoms): 136 to 766 s each on 16 vCPUs (AMD EPYC, Intel Xeon).", "levels of the glass in our DFT code, once with HSE06 and twice with dielectric-dependent PBE0, 6 runs (118 atoms): 195 to 764 s each on 16 vCPUs (AMD EPYC, Intel Xeon).", "melt and quench of the insulator on the channel with PET-MAD, 10 runs (295 atoms): 1,204 to 1,750 s each on 16 vCPUs (AMD EPYC, Intel Xeon).", "r²SCAN relaxation of the stack in our DFT code, 10 runs (385 atoms): 396 to 827 s each on 16 vCPUs (Intel Xeon)."]}